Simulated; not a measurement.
{"formula": "La2ZnRhO6", "space_group": "P2_1/c", "property": "vacancy", "of": {"defect": "O vacancy", "site": ["O", "4e", 0.2572, 0.7153, 0.4559], "charge": 0}, "method": {"name": "r²SCAN supercell, relaxed in a fixed cell", "program": "dft", "known_error": "In 25 pure metals the vacancy's energy was 0.3 eV from the measured one on average and up to 1.1 eV off, and O's in twelve oxides 0.8 eV and up to 1.9; no alloy or metallic compound was checked, and of magnetic compounds only two oxides, whose O vacancies were 0.3 and 0.9 eV too high."}, "notes": ["It is in a ferromagnetic supercell of 80 atoms that repeats every 11.2 Å.", "In the compound the chemical potential of O is at most its element's, and wherever it is lower, the vacancy costs less by as much.", "This functional tends to spread electrons and holes that may really be localised, with a distortion and a deep level, and no starting structure was made to localise a single one.", "Only the neutral defect was calculated, though in a crystal with a gap a charged one may cost less.", "An element's sites are numbered in the order in which the structure lists them.", "The remaining notes are on the crystal's structure and ground state.", "r²SCAN can choose the wrong magnetic order, or give one to a crystal that really has none."], "caution": "The crystal's structure or ground state is in some doubt; see the notes after the results.", "values": {"formation_energy_with_its_atom_put_in_its_element_eV": 2.93, "the_same_with_no_atom_moved_eV": 3.69, "element_as": "O₂ molecules", "change_of_net_moment_muB": -2.0}, "structure": {"cell": {"a": 5.586, "b": 5.672, "c": 9.612, "beta": 125.11}, "sites": [["La", "4e", 0.2369, 0.0471, 0.7486], ["Zn", "2a", 0, 0, 0], ["Rh", "2d", 0.5, 0, 0.5], ["O", "4e", 0.1604, 0.2066, 0.4527], ["O", "4e", 0.2572, 0.7153, 0.4559], ["O", "4e", 0.3394, 0.0186, 0.2549]], "relaxed_in": "r²SCAN", "starting_structure": "a measured one from the Crystallography Open Database"}, "ground_state": {"method": "r²SCAN", "program": "dft", "energy_above_hull_meV_per_atom": 0, "magnetic_order": "ferromagnetic", "kind_of_order_is_decided_in_this_method": false}, "notes_on_the_results": {"notes": ["Of the sites that DFT relaxed, the cheapest is O2.", "Relaxing moves the nearest atoms: 1 Rh by 0.02 Å outwards; 1 Zn by 0.13 Å outwards.", "The crystal's gap in r²SCAN is 0.07 eV, and the vacancy leaves 2.3 electrons in the conduction band or near it, and 0.3 holes in the valence band or near it. Electrons or holes crowd the band of so small a cell, and an estimate of that, 0.10 eV, has been taken off the energy. Even so, the vacancy's energy can lie 0.5 eV from a lone one's.", "A learned potential (PET-OMat) gave DFT its first guesses, and found no other low minimum by pushing the atoms around this vacancy. Also relaxed: O3, 0.10 eV higher (its largest move is La's 0.17 Å and its highest filled level lies about 0.1 eV above the valence band); O1, 0.12 eV higher (its largest move is La's 0.27 Å and its highest filled level lies about 0.2 eV above the valence band).", "The remaining notes are on the crystal's structure and ground state.", "The magnetic order is undecided, since the lowest states are too close to rank with confidence.", "The gap depends on the order: in r²SCAN and on the same k-points, another state, with opposed spins and no net moment, has a gap of 0.30 eV.", "Without a U, the gap in r²SCAN of a compound with moments on an open d shell can be several times too narrow.", "The ground state leaves out spin–orbit coupling, which is strong on Rh, and can change or remove the moments, and with them the order and any gap."]}, "run_times": {"this_property": ["The learned potential PET-OMat, relaxations of a supercell with a vacancy (79 atoms, 3 defect positions): 43 s on 16 vCPUs (Intel Xeon).", "r²SCAN relaxation in a fixed cell, 4 runs (16 k-points, spin-polarised): from 2.1 min (80 atoms, 5 steps) to 8.7 min (79 atoms, 13 steps) on 16 vCPUs (AMD EPYC), summing to 19 min.", "r²SCAN single point, 5 runs (spin-polarised): from 13 s (20 atoms, 64 k-points) to 1.7 min (79 atoms, 16 k-points) on 16 vCPUs (AMD EPYC), summing to 6.0 min.", "r²SCAN single point, 3 runs (79 atoms, 144 k-points, spin-polarised): 6.9 to 8.5 min each on 32 vCPUs (AMD EPYC), summing to 23 min.", "Together these used 19 vCPU-hours.", "Its runs, timed or not, include those on the perfect crystal, but not any shared ones behind its element's energy."]}}